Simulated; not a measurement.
{"formula": "Rb2HgPdBr6", "space_group": "I4/mmm", "property": "spin–orbit splittings at the band edges", "method": {"name": "r²SCAN with spin–orbit coupling", "program": "dft", "known_error": "In our tests on 11 semiconductors with no atom heavier than tellurium, r²SCAN's split-off energies were typically 5% under the measured ones (in Carrier and Wei, arXiv:cond-mat/0403409), while its gaps are usually too narrow, and its spin splittings have had only one test against measurement (Sakano et al., arXiv:1205.3005)."}, "notes": ["The bands, and so the gap, were made self-consistent with spin–orbit coupling, with no atom moved.", "The crystal has an inversion, which with time reversal keeps every level twofold, so no band's spins are split.", "Coordinates of k are in the reciprocal axes of the conventional cell."], "caution": "The crystal's structure or ground state is in some doubt; see the notes after the results.", "values": {"r²SCAN_gap_without_the_coupling_eV": 0.75, "r²SCAN_gap_with_the_coupling_eV": 0.75, "valence_top_at": "near k = (0, 0, 0.32)", "conduction_bottom_at": "zone-boundary point k = (0.5, 0.5, 0.5)", "valence_spin_splitting_meV": 0, "valence_spin_splitting_coefficient_α_eV_Å": 0, "conduction_spin_splitting_meV": 0, "conduction_spin_splitting_coefficient_α_eV_Å": 0}, "structure": {"cell": {"a": 7.708, "c": 10.863}, "sites": [["Rb", "4d", 0, 0.5, 0.25], ["Hg", "2a", 0, 0, 0], ["Pd", "2b", 0, 0, 0.5], ["Br", "4e", 0, 0, 0.2307], ["Br", "8h", 0.274, 0.274, 0]], "relaxed_in": "r²SCAN+rVV10", "starting_structure": "a calculated one, made by putting other elements into a structure from the Materials Project or the Crystallography Open Database and relaxing it with the learned potential PET-OMat"}, "ground_state": {"method": "r²SCAN+rVV10", "program": "dft", "energy_above_hull_meV_per_atom": 19, "magnetic_order": "none"}, "notes_on_the_results": {"notes": ["Without the coupling, neither edge is a threefold level that lies clear of the other bands, so no split-off energy is given.", "The remaining notes are on the crystal's structure and ground state.", "In our tests on compounds of Rh, Ir, Pd, Pt or Au with oxygen or a halogen, so narrow a gap in r²SCAN+rVV10 was typically 45 to 65% narrower than HSE06's, which may itself be too wide."]}, "run_times": {"this_property": ["r²SCAN single point, 2 runs (10 atoms): 10 s (3×3×3 k-mesh) and 12 s (5×5×5 k-mesh) on 4 vCPUs (Intel Xeon).", "r²SCAN single point with band energies, 2 runs (10 atoms, 75 k-points): 24 s (bands at 61 k-points) and 24 s (bands at 37 k-points) on 4 vCPUs (Intel Xeon).", "r²SCAN+SOC single point with band energies (10 atoms, 75 k-points, with a search for the band edges over many further k-points): 22 s on 16 vCPUs (Intel Xeon).", "Together these used 11 vCPU-minutes."]}}